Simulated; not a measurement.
{"formula": "CuPO3F·2H2O", "space_group": "P2_1/c", "property": "electric field gradients and quadrupole couplings", "method": {"name": "r²SCAN+U+rVV10 (U = 3 eV on Cu)", "program": "dft", "known_error": "In our tests on 74 crystals, none a known magnet or with a U, 83 quadrupole couplings lay typically 10% from the measured ones, but small ones can be far off, and in four salts with nearly degenerate d orbitals Fe's Mössbauer splittings were mostly 1.6 to 3 times too large."}, "notes": ["The gradients are for atoms at rest. Vzz is the tensor's principal value of largest size. A coupling is the size of eQVzz/h, for the isotope's tabulated quadrupole moment Q (Stone, IAEA, INDC(NDS)-0833, 2021). A site's number counts its element's sites in the structure's order.", "The gradients are those of the magnetic state, whose order, uneven filling of the orbitals or slight distortion can give a site a gradient or an asymmetry that the structure's symmetry forbids. Where it makes a site's atoms differ, the largest is given. An NQR line leaves out the hyperfine field of that order, which would split it.", "Our tests had no ²H. Where water or a CH₃, NH₃ or NH₄ group turns, a measured coupling is an average, and can be far smaller.", "The remaining notes are on the crystal's structure and ground state.", "In our tests on ten oxides and oxychlorides of divalent Cu, the gap in r²SCAN with a U missed measured ones by 0.4 eV on average, and was from 1.0 too narrow to 0.4 too wide.", "r²SCAN+U+rVV10 can choose the wrong magnetic order, or give one to a crystal that really has none."], "caution": "Some of these results are doubtful; see the notes after them.", "structure": {"cell": {"a": 7.501, "b": 7.678, "c": 9.071, "beta": 113.14}, "sites": [["Cu", "4e", 0.1124, 0.1842, 0.0482], ["H", "4e", 0.3088, 0.7376, 0.0253], ["H", "4e", 0.4111, -0.0075, 0.1159], ["H", "4e", 0.4442, 0.1715, 0.0417], ["H", "4e", 0.4971, 0.7197, 0.1841], ["P", "4e", 0.0456, 0.5052, 0.816], ["O", "4e", 0.0749, 0.5211, 0.6593], ["O", "4e", 0.0807, 0.676, 0.9068], ["O", "4e", 0.1581, 0.1464, 0.4134], ["O", "4e", 0.3914, 0.1213, 0.1169], ["O", "4e", 0.4387, 0.713, 0.585], ["F", "4e", 0.177, 0.5319, 0.2353]], "relaxed_in": "r²SCAN+U+rVV10 (U = 3 eV on Cu)", "starting_structure": "a measured one from the Crystallography Open Database"}, "values": {"sites": {"Cu": {"Vzz_1e21_V_per_m2": -17.7, "asymmetry": 0.96, "Vzz_axis": "at 87° to its shortest bond (to O)", "isotope": "63Cu", "quadrupole_coupling_size_MHz": 94.1, "highest_NQR_line_MHz": 53.8}, "H1": {"Vzz_1e21_V_per_m2": 3.18, "asymmetry": 0.11, "isotope": "2H", "quadrupole_coupling_size_MHz": 0.22, "highest_NQR_line_MHz": 0.171}, "H2": {"Vzz_1e21_V_per_m2": 2.63, "asymmetry": 0.11, "isotope": "2H", "quadrupole_coupling_size_MHz": 0.182, "highest_NQR_line_MHz": 0.141}, "H3": {"Vzz_1e21_V_per_m2": 2.98, "asymmetry": 0.1, "isotope": "2H", "quadrupole_coupling_size_MHz": 0.206, "highest_NQR_line_MHz": 0.16}, "H4": {"Vzz_1e21_V_per_m2": 3.52, "asymmetry": 0.11, "isotope": "2H", "quadrupole_coupling_size_MHz": 0.243, "highest_NQR_line_MHz": 0.189}, "P": {"Vzz_1e21_V_per_m2": 7.18, "asymmetry": 0.09}, "O1": {"Vzz_1e21_V_per_m2": 8.62, "asymmetry": 0.57, "isotope": "17O", "quadrupole_coupling_size_MHz": 5.33, "highest_NQR_line_MHz": 1.51}, "O2": {"Vzz_1e21_V_per_m2": 9.43, "asymmetry": 0.63, "isotope": "17O", "quadrupole_coupling_size_MHz": 5.84, "highest_NQR_line_MHz": 1.64}, "O3": {"Vzz_1e21_V_per_m2": 9.78, "asymmetry": 0.42, "isotope": "17O", "quadrupole_coupling_size_MHz": 6.05, "highest_NQR_line_MHz": 1.76}, "O4": {"Vzz_1e21_V_per_m2": -10.1, "asymmetry": 0.79, "isotope": "17O", "quadrupole_coupling_size_MHz": 6.25, "highest_NQR_line_MHz": 1.71}, "O5": {"Vzz_1e21_V_per_m2": -12.1, "asymmetry": 0.83, "isotope": "17O", "quadrupole_coupling_size_MHz": 7.49, "highest_NQR_line_MHz": 2.04}, "F": {"Vzz_1e21_V_per_m2": 16.9, "asymmetry": 0.03}}}, "ground_state": {"method": "r²SCAN+U+rVV10", "program": "dft", "energy_above_hull_meV_per_atom": 0, "magnetic_order": "antiferromagnetic"}, "notes_on_the_results": {"notes": ["By Löwdin's projections, Cu's d orbitals hold 9.22 electrons, and dxy + dx²−y² − (dxz + dyz)/2 − dz² is −0.66, with z along the axis of Vzz. These counts move charge from anions to cations, so they compare only between sites with like neighbours, and to about 0.03 electron. A positive imbalance makes Vzz more positive, but uneven p orbitals, which aren't counted, often outweigh it.", "Where the asymmetry is near 1, Vzz's sign and axis say little.", "The remaining notes are on the crystal's structure and ground state.", "The electrons with a U may settle in several states, and this is the lowest that a search found in this cell."]}, "run_times": {"this_property": ["r²SCAN+U+rVV10 single point with electric field gradients (48 atoms, 90 k-points, spin-polarised): 2.4 min on 16 vCPUs (AMD EPYC).", "r²SCAN+U+rVV10 single point (48 atoms, 90 k-points, spin-polarised): 2.8 min on 16 vCPUs (AMD EPYC).", "Together these used 84 vCPU-minutes."]}}